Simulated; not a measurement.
{"material": "Bi(0001) on Y-ended YB₂(11−21) (aluminium diboride structure)", "family": "metal films on ceramics with which they would react", "design": {"metal": "Bi(0001)", "substrate": "YB2(11-21):Y"}, "interface": "Bi(0001) on Y-ended YB₂(11−21) (aluminium diboride structure)", "metal_structure": "α-arsenic", "model": "A clean film on a clean face, at 0 K. It is strained to a common cell with at least six of its atoms to a layer, and never to a smaller one or a multiple of that, even where the two lattices match, so it usually meets the face at many different sites. The work of adhesion is the work to part them, or twice the metal's surface energy if that is less. The contact angle follows from it by the Young–Dupré equation.", "method": "r²SCAN+rVV10 with PAW at 450 eV, in the DFT code. The learned potential PET-MAD searched for the face's reconstruction and the film's placing, and DFT relaxed the lowest that it found, with the ceramic's lower half held and the film's outer layers rigid. There is no dipole correction. Each material's crystal and surface energy, and an insulator's band edges, were calculated once beforehand, and aren't among this design's timed runs.", "check_against_measurements": {"summary": "This method failed its check. On 45 pairs that would react, changes in the work of adhesion were 1.3 J/m² from those of liquid drops, mostly read at second hand, where 0.45 was allowed and predicting none gives 0.94. Under half of the large changes had the right sign. The drops' works were divided by 0.78, for temperature. A real drop lies on the products of its reaction, while this film lies on the unreacted crystal. The angle was not scored, and the height and any barrier are unchecked.", "properties": {}}, "known_limit": "The work to part is the strained film's, while the metal's surface energy is the unstrained one. The contact angle, the cap on the work of adhesion and any interface energy therefore mix the two, and may be biased where the strain changes the film's area by over 5%, as it does in this cell. The size of that bias wasn't calculated.", "warnings": ["This face's ending names its highest atoms, or an ionic crystal's highest cation, which needn't make up its whole outer plane.", "There is no spin–orbit coupling, which weakens the bonds of metallic bismuth, and lowers the conduction edge of a compound of lead or bismuth."], "caution": "Some of these results are doubtful; see the notes after them.", "work_of_adhesion_J_per_m2": 0.62, "work_to_part_J_per_m2": 1.36, "work_to_part_before_sides_relax_J_per_m2": 2.69, "work_to_part_by_PET_MAD_J_per_m2": 1.18, "given_back_as_sides_relax_J_per_m2": {"film": 1.18, "ceramic": 0.14}, "contact_angle_degrees": 0, "metal_surface_energy_J_per_m2": 0.31, "ceramic_surface_energy_mean_of_both_faces_J_per_m2": 2.2, "first_layer_above_highest_ceramic_atom_angstrom": 1.43, "first_layer_to_nearest_ceramic_atom": {"Bi–Y": {"least_angstrom": 3.1, "mean_angstrom": 3.23, "film_atoms": 9, "film_atoms_near_the_least": 9, "near_means_within_angstrom": 0.35}, "Bi–B": {"least_angstrom": 2.42, "mean_angstrom": 3.06, "film_atoms": 9, "film_atoms_near_the_least": 5, "near_means_within_angstrom": 0.35}}, "in_the_top_angstrom_of_a_cell_of_the_bare_face": "1 Y and 2 B", "area_angstrom2": 143.6, "film_principal_strains": [-0.0344, -0.0664], "angle_as_laid_between_film_shortest_in_plane_bond_and_face_shortest_repeat_degrees": 14.4, "k_mesh": [3, 2, 1], "crystals": ["YB₂ is indexed in P6/mmm, with a = 3.294 Å, c = 3.857 Å, as DFT relaxed it. It started from the Crystallography Open Database's entry 1510853, which PET-MAD relaxed first.", "Bi is indexed in R-3m, with a = 4.521 Å, c = 12.034 Å, as DFT relaxed it. It started from the Crystallography Open Database's entry 9009658, which PET-MAD relaxed first."], "structure_relaxed_by_PET_MAD": {"cell_angstrom": [[6.419, 9.436, 0.0], [-12.008, 4.718, 0.0], [0.0, 0.0, 31.796]], "elements": ["Y", "Y", "Y", "Y", "Y", "Y", "B", "B", "B", "B", "B", "B", "B", "B", "B", "B", "B", "B", "Y", "Y", "Y", "Y", "Y", "Y", "B", "B", "B", "B", "B", "B", "B", "B", "B", "B", "B", "B", "Y", "Y", "Y", "Y", "Y", "Y", "B", "B", "B", "B", "B", "B", "B", "B", "B", "B", "B", "B", "Y", "Y", "Y", "Y", "Y", "Y", "B", "B", "B", "B", "B", "B", "B", "B", "B", "B", "B", "B", "Y", "Y", "Y", "Y", "Y", "Y", "B", "B", "B", "B", "B", "B", "B", "B", "B", "B", "B", "B", "Y", "Y", "Y", "Y", "Y", "Y", "B", "B", "B", "B", "B", "B", "B", "B", "B", "B", "B", "B", "Bi", "Bi", "Bi", "Bi", "Bi", "Bi", "Bi", "Bi", "Bi", "Bi", "Bi", "Bi", "Bi", "Bi", "Bi", "Bi", "Bi", "Bi", "Bi", "Bi", "Bi", "Bi", "Bi", "Bi", "Bi", "Bi", "Bi", "Bi", "Bi", "Bi", "Bi", "Bi", "Bi", "Bi", "Bi", "Bi", "Bi", "Bi", "Bi", "Bi", "Bi", "Bi", "Bi", "Bi", "Bi", "Bi", "Bi", "Bi", "Bi", "Bi", "Bi", "Bi", "Bi", "Bi"], "positions_angstrom": [[-4.91, 6.762, 13.64], [0.198, 6.818, 13.751], [-1.885, 11.515, 13.802], [-2.687, 1.961, 13.824], [-10.119, 6.745, 13.788], [-6.872, 11.662, 13.714], [-5.169, 9.357, 12.551], [-0.073, 9.339, 12.586], [-8.384, 4.646, 12.572], [-3.292, 4.665, 12.594], [1.747, 4.665, 12.611], [4.979, 9.4, 12.556], [-7.411, 6.045, 12.569], [-2.337, 6.081, 12.585], [-4.252, 10.788, 12.562], [0.842, 10.755, 12.681], [-0.483, 1.354, 12.53], [2.715, 6.078, 12.592], [-7.76, 8.713, 12.142], [-2.674, 8.724, 12.171], [-4.574, 13.446, 12.101], [-5.885, 3.963, 12.134], [-0.807, 4.002, 12.105], [2.4, 8.746, 12.115], [-5.227, 8.128, 11.294], [-0.157, 8.138, 11.327], [-8.451, 3.407, 11.322], [-3.35, 3.392, 11.358], [1.717, 3.412, 11.322], [4.928, 8.157, 11.292], [-6.288, 6.562, 11.286], [-1.199, 6.584, 11.311], [-3.092, 11.289, 11.306], [-4.427, 1.851, 11.333], [0.654, 1.844, 11.287], [3.858, 6.574, 11.306], [-3.772, 6.002, 10.511], [1.295, 6.01, 10.518], [-0.574, 10.729, 10.53], [-1.923, 1.295, 10.474], [-8.857, 6.009, 10.514], [-5.657, 10.727, 10.501], [-6.31, 5.399, 9.782], [-1.228, 5.404, 9.786], [-3.098, 10.114, 9.79], [1.97, 10.123, 9.793], [-11.371, 5.398, 9.761], [-8.173, 10.119, 9.79], [-4.144, 8.584, 9.796], [0.934, 8.59, 9.793], [-7.351, 3.859, 9.8], [-2.274, 3.866, 9.805], [-9.213, 8.583, 9.807], [-6.006, 13.302, 9.778], [-6.659, 7.98, 9.006], [-1.586, 7.98, 9.006], [-3.449, 12.699, 9.006], [-4.796, 3.262, 9.006], [0.277, 3.262, 9.006], [3.486, 7.98, 9.006], [-5.194, 5.858, 8.278], [-0.121, 5.858, 8.278], [-1.984, 10.576, 8.278], [3.088, 10.576, 8.278], [-10.266, 5.858, 8.278], [-7.057, 10.576, 8.278], [-4.162, 7.389, 8.316], [0.91, 7.389, 8.316], [-0.953, 12.107, 8.316], [-2.299, 2.671, 8.316], [-9.235, 7.389, 8.316], [-6.025, 12.107, 8.316], [-2.603, 5.302, 7.358], [2.47, 5.302, 7.358], [0.607, 10.021, 7.358], [-0.74, 0.584, 7.358], [-7.675, 5.302, 7.358], [-4.466, 10.021, 7.358], [-7.049, 9.512, 6.926], [-1.976, 9.512, 6.926], [-10.258, 4.794, 6.926], [-5.186, 4.794, 6.926], [-0.113, 4.794, 6.926], [3.096, 9.512, 6.926], [-7.337, 8.184, 5.886], [-2.265, 8.184, 5.886], [-4.128, 12.902, 5.886], [-5.474, 3.466, 5.886], [-0.402, 3.466, 5.886], [2.808, 8.184, 5.886], [-4.963, 7.078, 5.53], [0.11, 7.078, 5.53], [-1.753, 11.796, 5.53], [-3.1, 2.36, 5.53], [-10.035, 7.078, 5.53], [-6.826, 11.796, 5.53], [-3.204, 7.88, 7.083], [1.869, 7.88, 7.083], [-6.413, 3.162, 7.083], [-1.34, 3.162, 7.083], [-8.276, 7.88, 7.083], [-5.066, 12.598, 7.083], [-4.346, 4.578, 5.5], [0.726, 4.578, 5.5], [-1.136, 9.296, 5.5], [3.936, 9.296, 5.5], [-9.419, 4.578, 5.5], [-6.209, 9.296, 5.5], [-4.257, 13.24, 15.484], [-5.828, 17.25, 16.211], [0.93, 11.723, 15.062], [-0.891, 14.522, 14.871], [-2.772, 19.061, 14.883], [2.806, 8.618, 15.364], [4.035, 14.555, 14.901], [1.74, 19.098, 14.92], [4.707, 18.217, 15.928], [-1.93, 11.635, 17.589], [-3.98, 15.34, 17.704], [0.757, 10.125, 18.287], [0.15, 14.092, 18.114], [-1.315, 16.742, 17.472], [-6.738, 12.38, 17.097], [4.146, 10.55, 17.438], [2.225, 16.385, 16.869], [-4.877, 21.394, 17.19], [-5.559, 11.132, 20.672], [-6.088, 15.326, 20.672], [-1.557, 9.559, 20.672], [-2.085, 13.753, 20.672], [-2.614, 17.947, 20.672], [2.446, 7.986, 20.672], [1.917, 12.18, 20.672], [1.388, 16.374, 20.672], [5.391, 14.801, 20.672], [-4.578, 13.404, 22.285], [-5.106, 17.597, 22.285], [-0.575, 11.831, 22.285], [-1.104, 16.025, 22.285], [-1.632, 20.218, 22.285], [3.428, 10.258, 22.285], [2.899, 14.452, 22.285], [2.37, 18.646, 22.285], [6.373, 17.073, 22.285], [-3.067, 11.481, 24.683], [-3.596, 15.675, 24.683], [0.936, 9.909, 24.683], [0.407, 14.102, 24.683], [-0.122, 18.296, 24.683], [-7.07, 13.054, 24.683], [4.41, 12.53, 24.683], [3.881, 16.724, 24.683], [-4.125, 19.869, 24.683], [-5.559, 11.132, 26.296], [-6.088, 15.326, 26.296], [-1.557, 9.559, 26.296], [-2.085, 13.753, 26.296], [-2.614, 17.947, 26.296], [2.446, 7.986, 26.296], [1.917, 12.18, 26.296], [1.388, 16.374, 26.296], [5.391, 14.801, 26.296]]}, "structure_relaxed_by_DFT": {"cell_angstrom": [[6.419, 9.436, 0.0], [-12.008, 4.718, 0.0], [0.0, 0.0, 31.796]], "elements": ["Y", "Y", "Y", "Y", "Y", "Y", "B", "B", "B", "B", "B", "B", "B", "B", "B", "B", "B", "B", "Y", "Y", "Y", "Y", "Y", "Y", "B", "B", "B", "B", "B", "B", "B", "B", "B", "B", "B", "B", "Y", "Y", "Y", "Y", "Y", "Y", "B", "B", "B", "B", "B", "B", "B", "B", "B", "B", "B", "B", "Y", "Y", "Y", "Y", "Y", "Y", "B", "B", "B", "B", "B", "B", "B", "B", "B", "B", "B", "B", "Y", "Y", "Y", "Y", "Y", "Y", "B", "B", "B", "B", "B", "B", "B", "B", "B", "B", "B", "B", "Y", "Y", "Y", "Y", "Y", "Y", "B", "B", "B", "B", "B", "B", "B", "B", "B", "B", "B", "B", "Bi", "Bi", "Bi", "Bi", "Bi", "Bi", "Bi", "Bi", "Bi", "Bi", "Bi", "Bi", "Bi", "Bi", "Bi", "Bi", "Bi", "Bi", "Bi", "Bi", "Bi", "Bi", "Bi", "Bi", "Bi", "Bi", "Bi", "Bi", "Bi", "Bi", "Bi", "Bi", "Bi", "Bi", "Bi", "Bi", "Bi", "Bi", "Bi", "Bi", "Bi", "Bi", "Bi", "Bi", "Bi", "Bi", "Bi", "Bi", "Bi", "Bi", "Bi", "Bi", "Bi", "Bi"], "positions_angstrom": [[-4.873, 6.746, 13.581], [0.238, 6.795, 13.722], [-1.901, 11.559, 13.754], [-2.699, 1.958, 13.775], [-10.107, 6.727, 13.742], [-6.858, 11.662, 13.652], [-5.143, 9.328, 12.498], [-0.02, 9.347, 12.569], [-8.342, 4.629, 12.531], [-3.253, 4.635, 12.521], [1.781, 4.652, 12.562], [5.019, 9.375, 12.505], [-7.359, 6.038, 12.529], [-2.305, 6.058, 12.529], [-4.224, 10.772, 12.531], [0.927, 10.766, 12.657], [-0.458, 1.334, 12.493], [2.763, 6.064, 12.554], [-7.747, 8.705, 12.115], [-2.652, 8.721, 12.147], [-4.553, 13.447, 12.059], [-5.871, 3.978, 12.096], [-0.781, 3.999, 12.097], [2.427, 8.735, 12.075], [-5.214, 8.109, 11.244], [-0.145, 8.135, 11.302], [-8.434, 3.393, 11.282], [-3.342, 3.381, 11.296], [1.731, 3.4, 11.284], [4.939, 8.137, 11.244], [-6.256, 6.563, 11.249], [-1.176, 6.597, 11.281], [-3.067, 11.29, 11.277], [-4.404, 1.862, 11.314], [0.666, 1.853, 11.252], [3.891, 6.576, 11.272], [-3.758, 5.995, 10.493], [1.317, 6.002, 10.508], [-0.551, 10.719, 10.519], [-1.912, 1.29, 10.458], [-8.847, 6.003, 10.503], [-5.635, 10.724, 10.486], [-6.292, 5.4, 9.753], [-1.207, 5.403, 9.76], [-3.076, 10.113, 9.767], [1.99, 10.121, 9.766], [-11.351, 5.402, 9.739], [-8.153, 10.114, 9.759], [-4.125, 8.575, 9.764], [0.951, 8.582, 9.764], [-7.333, 3.852, 9.764], [-2.255, 3.861, 9.767], [-9.19, 8.577, 9.77], [-5.988, 13.293, 9.744], [-6.659, 7.98, 9.006], [-1.586, 7.98, 9.006], [-3.449, 12.699, 9.006], [-4.796, 3.262, 9.006], [0.277, 3.262, 9.006], [3.486, 7.98, 9.006], [-5.194, 5.858, 8.278], [-0.121, 5.858, 8.278], [-1.984, 10.576, 8.278], [3.088, 10.576, 8.278], [-10.266, 5.858, 8.278], [-7.057, 10.576, 8.278], [-4.162, 7.389, 8.316], [0.91, 7.389, 8.316], [-0.953, 12.107, 8.316], [-2.299, 2.671, 8.316], [-9.235, 7.389, 8.316], [-6.025, 12.107, 8.316], [-2.603, 5.302, 7.358], [2.47, 5.302, 7.358], [0.607, 10.021, 7.358], [-0.74, 0.584, 7.358], [-7.675, 5.302, 7.358], [-4.466, 10.021, 7.358], [-7.049, 9.512, 6.926], [-1.976, 9.512, 6.926], [-10.258, 4.794, 6.926], [-5.186, 4.794, 6.926], [-0.113, 4.794, 6.926], [3.096, 9.512, 6.926], [-7.337, 8.184, 5.886], [-2.265, 8.184, 5.886], [-4.128, 12.902, 5.886], [-5.474, 3.466, 5.886], [-0.402, 3.466, 5.886], [2.808, 8.184, 5.886], [-4.963, 7.078, 5.53], [0.11, 7.078, 5.53], [-1.753, 11.796, 5.53], [-3.1, 2.36, 5.53], [-10.035, 7.078, 5.53], [-6.826, 11.796, 5.53], [-3.204, 7.88, 7.083], [1.869, 7.88, 7.083], [-6.413, 3.162, 7.083], [-1.34, 3.162, 7.083], [-8.276, 7.88, 7.083], [-5.066, 12.598, 7.083], [-4.346, 4.578, 5.5], [0.726, 4.578, 5.5], [-1.136, 9.296, 5.5], [3.936, 9.296, 5.5], [-9.419, 4.578, 5.5], [-6.209, 9.296, 5.5], [-4.199, 13.23, 15.432], [-5.738, 17.284, 16.079], [0.915, 11.829, 15.029], [-0.899, 14.629, 14.827], [-2.774, 19.041, 14.829], [2.82, 8.64, 15.276], [4.047, 14.527, 14.816], [1.718, 19.123, 14.849], [4.628, 18.085, 15.716], [-1.796, 11.439, 17.248], [-3.801, 15.411, 17.524], [0.842, 10.024, 18.171], [0.171, 14.096, 18.182], [-1.073, 16.914, 17.806], [-6.734, 12.484, 17.005], [4.154, 10.657, 17.327], [1.856, 16.298, 16.783], [-4.834, 21.304, 17.039], [-5.58, 11.13, 20.559], [-6.109, 15.324, 20.559], [-1.578, 9.557, 20.559], [-2.106, 13.751, 20.559], [-2.635, 17.945, 20.559], [2.425, 7.985, 20.559], [1.896, 12.178, 20.559], [1.367, 16.372, 20.559], [5.37, 14.8, 20.559], [-4.599, 13.402, 22.172], [-5.128, 17.596, 22.172], [-0.596, 11.829, 22.172], [-1.125, 16.023, 22.172], [-1.654, 20.217, 22.172], [3.407, 10.256, 22.172], [2.878, 14.45, 22.172], [2.349, 18.644, 22.172], [6.352, 17.071, 22.172], [-3.088, 11.48, 24.57], [-3.617, 15.673, 24.57], [0.914, 9.907, 24.57], [0.386, 14.101, 24.57], [-0.143, 18.294, 24.57], [-7.091, 13.052, 24.57], [4.388, 12.528, 24.57], [3.86, 16.722, 24.57], [-4.146, 19.867, 24.57], [-5.58, 11.13, 26.183], [-6.109, 15.324, 26.183], [-1.578, 9.557, 26.183], [-2.106, 13.751, 26.183], [-2.635, 17.945, 26.183], [2.425, 7.985, 26.183], [1.896, 12.178, 26.183], [1.367, 16.372, 26.183], [5.37, 14.8, 26.183]]}, "work_of_adhesion_is_capped": "The calculated work to part is larger than the metal's own work of cohesion, so the work of adhesion is the latter. The work to part is the interface's, and a margin of under about 0.1 J/m² doesn't settle which would break first.", "notes_on_the_results": {"warnings": ["The first layer's atoms have moved sideways against one another by 1.3 Å in rms, so that layer has turned or rearranged under the rest of the film, and the results are for that structure. In PET-MAD this placing takes 1.18 J/m² to part, against a median of 1.10 for all 16.", "The ceramic's top, from which the height is taken, is at its highest Y, and 0.21 Å above the bare face's. Of the atoms in its outer 1 Å, 4 of 6 Y have risen by 0.16 to 0.21 Å and 3 of 12 B have sunk by 0.11 to 0.13 Å. The rest have kept their heights within 0.1 Å.", "Relaxed from where they part, the two sides would give 1.66 J/m². The work to part is less, since a side lies lower when it's relaxed as it was first made.", "In every placing that PET-MAD tried, some atom left its layer, so this interface is not abrupt.", "By PET-MAD's energies of known phases, these two would react, by 0.25 eV an atom. This is their contact before any new phase has grown."]}, "run_times": ["search of a film's placings with PET-MAD (162 atoms): 197 s on 16 vCPUs (Intel Xeon).", "r²SCAN+rVV10 relaxation of a slab, 6 runs (54 to 162 atoms): 60 to 1,508 s each on 16 vCPUs (AMD EPYC, Intel Xeon)."]}